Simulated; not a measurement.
{"formula": "In2ZrF11", "space_group": "Ibam", "property": "band gap and magnetic moments under pressure", "method": {"name": "r²SCAN, from cells of slightly less and more volume with the shape and atoms relaxed, at 0 K", "program": "dft", "known_error": "In our tests of r²SCAN on nine mostly stiff crystals without moments, the gap's dE/d ln V was on average 1.0 eV from the measured one and its dE/dP 7 meV per GPa, though a soft crystal's error per GPa can be many times that, and those tests say nothing of a magnet's slopes."}, "notes": ["The remaining notes are on the crystal's structure and ground state.", "Where the moments lie on non-metals, the gap in r²SCAN can be far narrower than a hybrid functional's.", "r²SCAN can choose the wrong magnetic order, or give one to a crystal that really has none."], "caution": "Some of these results are doubtful; see the notes after them.", "structure": {"cell": {"a": 7.8, "b": 9.807, "c": 10.315}, "sites": [["In", "8j", 0.1659, 0.3049, 0], ["Zr", "4a", 0, 0, 0.25], ["F", "4d", 0.5, 0, 0], ["F", "8j", 0.1066, 0.6899, 0], ["F", "16k", 0.0978, 0.1665, 0.1453], ["F", "16k", 0.2089, 0.0734, 0.364]], "relaxed_in": "r²SCAN", "starting_structure": "a calculated one from the Alexandria database"}, "values": {"gap_slope_with_pressure_meV_per_GPa": null, "gap_slope_with_log_volume_eV": null, "least_direct_gap_slope_with_log_volume_eV": null, "log_moment_slope_with_log_volume": 0.04, "hydrostatic_bulk_modulus_GPa": 92.8}, "ground_state": {"method": "r²SCAN", "program": "dft", "energy_above_hull_meV_per_atom": 81, "band_gap_eV": 1.35, "magnetic_order": "ferromagnetic", "kind_of_order_is_decided_in_this_method": false}, "notes_on_the_results": {"notes": ["With 2% less and more volume (steps of 0.02 in ln V), and the shape and atoms relaxed, in the same magnetic order, the pressure changes by +1.97 and −1.74 GPa, which is a bulk modulus of 92.8 GPa. Each 1% of volume changes a by 0.29%, b by 0.31% and c by 0.40%.", "The r²SCAN gap changes by −41 meV when squeezed and by +57 meV when stretched. Those make no single slope. The squeezed side alone gives a dE/d ln V of 2.03 eV and the stretched side 2.83, and neither counts as a result.", "The least direct gap changes by −42 meV when squeezed and by +58 meV when stretched. Those make no single slope. The squeezed side alone gives a dE/d ln V of 2.09 eV and the stretched side 2.91, and neither counts as a result.", "The integral of the spin density's size, which is 0.08 μB per atom, changes by −0.08% when squeezed and by +0.06% when stretched, so d ln m/d ln V is 0.04. The net moment doesn't change.", "A small strain leads to a lower energy, so the structure may be unstable, and these results are for it with its symmetry kept.", "The remaining notes are on the crystal's structure and ground state.", "The magnetic order is undecided, since the lowest states are too close to rank with confidence."]}, "run_times": {"this_property": ["r²SCAN relaxation in a fixed cell, 8 runs (28 atoms, 96 k-points, spin-polarised): from 34 s to 77 s (both of those: 2 steps) on 16 vCPUs (Intel Xeon), summing to 7.2 min.", "r²SCAN single point with band energies, 3 runs (28 atoms, 96 k-points, bands at 42 k-points, spin-polarised): 32 to 47 s each on 16 vCPUs (Intel Xeon), summing to 2.0 min.", "Together these used 2.4 vCPU-hours."]}}